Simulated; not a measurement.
{"formula": "HfMnAl", "space_group": "Amm2", "property": "Bader charges", "method": {"name": "r²SCAN, with Bader's analysis of the density", "program": "our DFT code", "known_error": "In our tests on over 100 crystals, our DFT code's and VASP's mean charges of an element differed by 0.01 e in the median, and by about 0.3 e at most, in perchlorates, where our DFT code's match a calculation with all the electrons."}, "notes": ["Sites are numbered by element in the order of the structure's list, and are given only where an element's atoms differ by 0.05 e or more.", "A Bader charge is not an oxidation state: in a salt it's usually smaller, and in an alloy it also counts how the atoms share the space.", "Our own script averages the atoms' charges, and gives any maximum of the density on a bond between two like atoms of a non-metal or metalloid to those atoms.", "Electrons between the atoms, as in an electride, count as an atom's unless the density has a maximum there.", "The values leave out spin–orbit coupling.", "The remaining notes are on the crystal's structure and ground state.", "r²SCAN can give a metal moments that are too large, or that the real one lacks, and can choose the wrong order.", "r²SCAN's large moments on Mn made several metals' volumes over 5% too large in our tests."], "caution": "The crystal's structure or ground state is in some doubt; see the notes after the results.", "structure": {"cell": {"a": 8.472, "b": 5.201, "c": 9.031}, "sites": [["Hf", "4c", 0.1809, 0, 0], ["Hf", "4c", 0.3107, 0, 0.3361], ["Mn", "2a", 0, 0, 0.4983], ["Mn", "2b", 0.5, 0, 0.8382], ["Mn", "4d", 0, 0.2369, 0.2544], ["Al", "4c", 0.2434, 0, 0.6729], ["Al", "4e", 0.5, 0.2435, 0.0827]], "relaxed_in": "r²SCAN", "starting_structure": "a calculated one from the Materials Project"}, "values": {"mean_charges_e": {"Hf": 1.08, "Mn": -0.87, "Al": -0.21}, "charges_of_unlike_sites_e": {"Mn1": -0.77, "Mn2": -1.16, "Mn3": -0.77, "Al1": -0.03, "Al2": -0.4}, "mean_basin_volumes_Å3": {"Hf": 16.5, "Mn": 17.5, "Al": 15.7}}, "ground_state": {"method": "r²SCAN", "program": "our DFT code", "energy_above_hull_meV_per_atom": 1, "magnetic_order": "ferrimagnetic"}, "notes_on_the_results": {"notes": ["The remaining notes are on the crystal's structure and ground state.", "In its magnetic order, a distortion strains the crystal by up to 0.8% and shifts atoms by up to 0.02 Å, which is averaged out in the structure that is given."]}, "run_times": {"this_property": ["Our DFT code, r²SCAN single point with Bader charges (12 atoms, 480 k-points, spin-polarised): 2.0 min on 16 vCPUs (AMD EPYC)."]}}